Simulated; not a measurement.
{"formula": "Ca2AgHgF8", "space_group": "P-1", "property": "band gap", "method": {"name": "HSE06, without phonons or spin–orbit coupling, but for the values that name the coupling", "program": "dft", "known_error": "We have no test on such magnets, and in our tests on 44 magnetic insulators of 3d metals HSE06 missed the measured gap by 0.7 eV on average."}, "notes": ["Whether the gap is direct is judged in the zone of the magnetic cell, which is twice as large as the crystal's primitive cell and folds its bands.", "That is with the moments along c, and is only an estimate, since a magnet's band edges may be other states in the two methods.", "The remaining notes are on the crystal's structure and ground state.", "r²SCAN can choose the wrong magnetic order, or give one to a crystal that really has none."], "caution": "The crystal's structure or ground state is in some doubt; see the notes after the results.", "values": {"band_gap_eV": 3.07, "gap_type": "indirect, but nearly direct", "least_direct_gap_eV": 3.09, "band_gap_with_spin_orbit_eV": 3.03, "sizes_of_the_largest_moments_within_atomic_spheres_μB": {"Ag": 0.63}}, "structure": {"cell": {"a": 3.905, "b": 5.478, "c": 7.811, "alpha": 85.84, "beta": 89.82, "gamma": 85.96}, "sites": [["Ag", "1a", 0, 0, 0], ["Ca", "2i", 0.5009, 0.4924, 0.7513], ["Hg", "1b", 0, 0, 0.5], ["F", "2i", 0.0235, 0.2854, 0.2692], ["F", "2i", 0.0375, 0.2256, 0.7697], ["F", "2i", 0.4406, 0.7472, 0.984], ["F", "2i", 0.4819, 0.7426, 0.4857]], "relaxed_in": "r²SCAN", "starting_structure": "a calculated one from the Alexandria database"}, "ground_state": {"method": "r²SCAN", "program": "dft", "energy_above_hull_meV_per_atom": 23, "band_gap_eV": 1.35, "band_gap_with_spin_orbit_eV": 1.31, "magnetic_order": "antiferromagnetic", "kind_of_order_is_decided_in_this_method": false}, "notes_on_the_results": {"notes": ["The gap with spin–orbit coupling is HSE06's, less the 0.04 eV that the coupling takes from the gap in r²SCAN on this structure.", "The remaining notes are on the crystal's structure and ground state.", "The magnetic order is undecided, since the lowest states are too close to rank with confidence.", "The gap depends on the order: in r²SCAN and on the same k-points, another state, with a net moment of 1.0 μB per formula unit, has a gap that is 0.10 eV narrower."]}, "run_times": {"this_property": ["HSE06 single point with band energies (24 atoms, 24 k-points, bands at 6 k-points, spin-polarised): 70 s on 16 vCPUs (Intel Xeon)."]}}